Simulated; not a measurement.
{"material": "arsenene on Sb₂Te₂Se", "family": "stacked monolayers of unlike semiconductors", "design": {"first": "Sb2Te2Se", "second": "arsenene"}, "what": "The band offsets of one monolayer on another. The barrier for an electron is the second sheet's conduction edge less the first's, and for a hole the first's valence edge less the second's. Where a sheet's two faces are of different elements, the one named last faces the other sheet. A polar sheet's free structure may be given either way up. No sheet's stability was tested. Structures are Cartesian, in Å.", "method": "Each free sheet is relaxed in r²SCAN+rVV10 within its structure type, after a rough relaxation in PBEsol. Its band edges against the vacuum are HSE06's, with r²SCAN's shift by spin–orbit coupling. A slightly strained common cell, relaxed in r²SCAN+rVV10, adds the dipole that joining makes. It stands for a twisted or incommensurate stack, on which the spacing and binding depend. The sheets' mixing of states and screening of each other are left out, as are excitons, and an alloy is one ordered cell. All is in VASP, without spin polarisation.", "check_against_measurements": {"summary": "No barrier for electrons was scored against a measurement in this family. Five between dichalcogenides of Mo, W or Pt were missed by 0.07 eV on average (Baranowski 2017, Li 2021, Catanzaro 2023, Zhao 2024, Zhang 2025). The one that was found for another sheet, from MoS₂ into BN, is converted from two measurements for holes that disagree (Xing 2020, Huberich 2026), and the calculation is 1.3 eV under their mean. The barrier for holes failed its check, mostly through doubtful measurements that it missed by up to 2.8 eV, as from WSe₂ into SnS₂ (Zribi 2019). It was 0.4 to 0.5 eV too small into BN from three dichalcogenides (Ulstrup 2019, Sushko 2020, Magorrian 2022), and 0.4 too large from MoSe₂ into PbI₂ (Xiao 2020). From WS₂ into GaS it is 0.97 eV, against 0.58 for stoichiometric GaS and 0.92 for a sulphur-poor film (Lu 2021). The least change below is a guess from those misses. No binding energy was checked.", "properties": {"barrier for electrons": {"bar": "unchecked", "least_change_taken_as_resolved": "0.6 eV"}}, "failed": {"barrier for holes": "an error in a change of 1.12 eV, against a bar of 0.35 and 1.07 for predicting no change, mostly through three doubtful measurements among nine"}}, "caution": "Some of these results are doubtful; see the notes after them.", "first": {"name": "Sb2Te2Se", "formula": "Sb2Te2Se", "structure_type": "five planes, like Bi₂Te₃", "edges_against_the_facing_vacuum_eV": {"r2SCAN": {"valence": -5.104, "conduction": -4.239}, "HSE06": {"valence": -5.261, "conduction": -4.224}, "HSE06_with_spin_orbit_shift": {"valence": -5.204, "conduction": -4.442}}, "edges_in_this_cell's_zone": ["0.13 Å⁻¹ from Γ", "Γ"], "gap_eV": 0.762, "least_direct_gap_eV": 0.949, "vacuum_rise_from_far_to_facing_side_eV": 0.0, "before_relaxing": {"symbols": ["Te", "Sb", "Se", "Sb", "Te"], "cell": [[4.245, 0.0, 0.0], [-2.1225, 3.676278, 0.0], [0.0, 0.0, 18.845763]], "positions": [[0.0, 0.0, 7.0], [0.0, 2.450852, 8.415], [2.1225, 1.225426, 9.422881], [0.0, 0.0, 10.430763], [0.0, 2.450852, 11.845763]]}, "relaxed": {"symbols": ["Te", "Sb", "Se", "Sb", "Te"], "cell": [[4.186684, 0.0, 0.0], [-2.093342, 3.625775, 0.0], [0.0, 0.0, 21.052656]], "positions": [[0.0, 0.0, 7.0], [0.0, 2.417183, 8.733736], [2.093342, 1.208592, 10.526328], [-0.0, 0.0, 12.31892], [0.0, 2.417183, 14.052656]]}}, "second": {"name": "arsenene", "formula": "As", "structure_type": "a buckled honeycomb", "edges_against_the_facing_vacuum_eV": {"r2SCAN": {"valence": -5.662, "conduction": -3.724}, "HSE06": {"valence": -5.839, "conduction": -3.596}, "HSE06_with_spin_orbit_shift": {"valence": -5.713, "conduction": -3.596}}, "edges_in_this_cell's_zone": ["Γ", "0.68 Å⁻¹ from Γ"], "gap_eV": 2.117, "least_direct_gap_eV": 2.726, "vacuum_rise_from_far_to_facing_side_eV": 0.0, "before_relaxing": {"symbols": ["As", "As"], "cell": [[3.5224, 0.0, 0.0], [-1.7612, 3.050488, 0.0], [0.0, 0.0, 15.236379]], "positions": [[0.0, 0.0, 7.0], [0.0, 2.033659, 8.236379]]}, "relaxed": {"symbols": ["As", "As"], "cell": [[3.564019, 0.0, 0.0], [-1.78201, 3.086531, 0.0], [0.0, 0.0, 15.377451]], "positions": [[0.0, 0.0, 7.0], [0.0, 2.057687, 8.377451]]}}, "alignment": "type I, with both carriers lowest in Sb₂Te₂Se", "barriers_from_first_into_second_eV": {"electron": 0.903, "hole": 0.452}, "stack": {"principal_strains": [[-0.0085, -0.0085], [0.0087, 0.0087]], "spacing_A": 3.566, "rigid_binding_meV_per_A2": 14.1, "rise_of_second_sheet_by_the_dipole_eV": 0.057, "before_relaxing": {"symbols": ["Te", "Sb", "Se", "Sb", "Te", "Te", "Sb", "Se", "Sb", "Te", "Te", "Sb", "Se", "Sb", "Te", "As", "As", "As", "As", "As", "As", "As", "As"], "cell": [[7.190059, 0.0, 0.0], [-3.595029, 6.226773, 0.0], [0.0, 0.0, 25.913107]], "positions": [[0.0, 4.151182, 7.0], [2.396686, 4.151182, 8.733736], [1.198344, 2.075591, 10.526328], [0.0, 4.151182, 12.31892], [2.396686, 4.151182, 14.052656], [0.0, 0.0, 7.0], [2.396686, 0.0, 8.733736], [-2.396686, 4.151182, 10.526328], [0.0, 0.0, 12.31892], [2.396686, 0.0, 14.052656], [3.59503, 2.075591, 7.0], [-1.198343, 2.075591, 8.733736], [4.793373, 0.0, 10.526328], [3.59503, 2.075591, 12.31892], [-1.198343, 2.075591, 14.052656], [-1.487515, 3.283387, 18.913107], [0.31, 2.245591, 17.535656], [2.107515, 3.283387, 18.913107], [3.905029, 2.245591, 17.535656], [0.31, 0.17, 18.913107], [-1.487515, 5.358978, 17.535656], [3.90503, 0.17, 18.913107], [2.107515, 5.358978, 17.535656]]}, "relaxed": {"symbols": ["Te", "Sb", "Se", "Sb", "Te", "Te", "Sb", "Se", "Sb", "Te", "Te", "Sb", "Se", "Sb", "Te", "As", "As", "As", "As", "As", "As", "As", "As"], "cell": [[7.190059, 0.0, 0.0], [-3.595029, 6.226773, 0.0], [0.0, 0.0, 26.024171]], "positions": [[-0.000565, 4.151474, 7.000944], [2.396862, 4.152518, 8.743393], [1.193667, 2.077208, 10.542992], [0.000889, 4.149258, 12.33559], [2.399946, 4.138257, 14.089556], [-0.000373, -6e-05, 7.002376], [2.395875, -0.00182, 8.743419], [-2.393664, 4.155232, 10.540203], [-0.000863, 0.001863, 12.335437], [2.402813, 0.013364, 14.083781], [3.595157, 2.075283, 7.0], [-1.198959, 2.075567, 8.742659], [4.794522, -0.005472, 10.540983], [3.593671, 2.075307, 12.340551], [-1.208088, 2.075476, 14.093492], [-1.486907, 3.267751, 19.022726], [0.320235, 2.24826, 17.651408], [2.113612, 3.288869, 19.020235], [3.902187, 2.245973, 17.643159], [0.310842, 0.174637, 19.024171], [-1.490194, 5.346226, 17.665751], [3.899975, 0.176002, 19.022661], [2.104567, 5.368604, 17.658165]]}}, "notes_on_the_results": {"warnings": ["One barrier is too near zero for this method to settle the type of alignment."]}, "run_times": ["r²SCAN+rVV10 relaxation of a free sheet in VASP, on 8×8 k-points (5 atoms): 935 s on 16 vCPUs (AMD EPYC).", "r²SCAN and HSE06 bands of a free sheet in VASP, on 12×12 k-points (5 atoms): 254 s on 16 vCPUs (AMD EPYC).", "r²SCAN bands of a free sheet with spin–orbit coupling in VASP, on 24×24 k-points (5 atoms): 372 s on 16 vCPUs (AMD EPYC).", "r²SCAN+rVV10 relaxation of a free sheet in VASP, on 9×9 k-points (2 atoms): 162 s on 16 vCPUs (AMD EPYC).", "r²SCAN and HSE06 bands of a free sheet in VASP, on 18×18 k-points (2 atoms): 73 s on 16 vCPUs (AMD EPYC).", "r²SCAN bands of a free sheet with spin–orbit coupling in VASP, on 36×36 k-points (2 atoms): 79 s on 16 vCPUs (AMD EPYC).", "r²SCAN+rVV10 search for the stack's spacing in VASP, on 3×3 k-points (23 atoms): 1,171 s on 16 vCPUs (AMD EPYC).", "r²SCAN+rVV10 relaxation of the stack in VASP, on 3×3 k-points (23 atoms): 639 s on 16 vCPUs (AMD EPYC).", "r²SCAN+rVV10 energy and dipole of the stack in VASP, on 3×3 k-points (23 atoms): 269 s on 16 vCPUs (AMD EPYC).", "r²SCAN+rVV10 energy and dipole of the stack's lower sheet in VASP, on 3×3 k-points (15 atoms): 173 s on 16 vCPUs (Intel Xeon).", "r²SCAN+rVV10 energy and dipole of the stack's upper sheet in VASP, on 3×3 k-points (8 atoms): 137 s on 16 vCPUs (Intel Xeon)."]}